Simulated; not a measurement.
{"material": "amorphous Si₇₂H₂₃N₅ at 2.195 g/cm³", "nominal_atomic_percent": {"H": 23.0, "N": 5.0, "Si": 72.0}, "how_its_cells_were_made": "Learned potentials (NEPs) cooled 6 melts of about 121 atoms (starting temperature 2000 to 2300 K) at 4.3 to 73 K/ps, at the stated density. Of several coolings of each, the amorphous one of lowest energy was annealed by the learned potential PET-MAD. The amorphous ones were 6 from NEP89. VASP, in r²SCAN+rVV10 without spin, then relaxed each glass's atoms at 0 K. Springs hindered gas molecules from forming while it was hot. The density is an input. So fast a quench leaves far more dangling bonds than a real film has, and the composition may really crystallise or unmix.", "cell": "Number 1 of 6. One cell's values scatter about the glass's.", "atoms_in_the_cell": {"H": 28, "N": 6, "Si": 87}, "structure": {"method": "A learned potential's quench, last relaxed in r²SCAN+rVV10 by our DFT code.", "cubic_cell_side_angstrom": 12.458, "positions_angstrom": {"H": [[6.78, 0.34, 2.15], [8.56, 4.55, 5.71], [8.98, 8.64, 11.02], [9.47, 4.49, 1.41], [9.92, 10.22, 1.75], [1.32, 10.79, 10.07], [10.12, 1.8, 12.05], [10.56, 8.83, 0.48], [3.47, 11.69, 0.55], [9.47, 3.54, 9.19], [9.13, 0.7, 1.82], [2.96, 9.96, 11.49], [11.06, 9.6, 10.71], [6.45, 12.02, 12.42], [11.77, 11.33, 10.39], [7.97, 3.32, 7.34], [7.62, 9.46, 0.4], [9.05, 6.15, 8.33], [7.97, 5.79, 0.38], [7.79, 3.24, 11.56], [8.95, 11.99, 11.92], [7.22, 6.99, 2.31], [6.96, 3.16, 1.17], [10.63, 7.48, 8.88], [9.88, 5.98, 12.17], [8.03, 9.44, 2.41], [11.39, 0.66, 2.13], [8.37, 6.64, 4.5]], "N": [[12.4, 10.7, 2.44], [7.59, 4.6, 3.23], [12.06, 7.32, 11.56], [0.46, 9.91, 12.33], [7.3, 11.31, 6.29], [10.9, 8.32, 3.35]], "Si": [[11.57, 6.93, 2.45], [10.88, 7.72, 5.03], [0.66, 11.24, 11.31], [1.09, 9.81, 1.5], [5.24, 8.63, 3.65], [11.26, 6.24, 0.22], [2.19, 1.17, 10.0], [6.46, 5.87, 9.93], [5.68, 0.27, 8.44], [1.79, 1.3, 1.43], [12.16, 10.96, 5.95], [3.65, 3.66, 0.27], [5.61, 9.21, 10.4], [2.98, 5.36, 7.0], [3.31, 4.32, 10.55], [8.99, 9.55, 9.83], [2.81, 3.76, 3.68], [4.12, 1.59, 1.17], [3.69, 10.44, 10.28], [4.83, 2.51, 3.19], [1.74, 0.05, 8.04], [0.59, 8.7, 8.4], [1.75, 3.66, 1.6], [4.26, 0.23, 10.3], [3.5, 9.58, 4.74], [0.33, 8.55, 6.04], [7.16, 9.86, 3.53], [4.57, 8.86, 1.42], [0.84, 0.97, 11.86], [9.57, 1.0, 4.93], [2.78, 2.04, 7.21], [9.03, 2.6, 8.12], [6.43, 5.8, 2.77], [1.67, 3.3, 9.29], [6.42, 8.66, 0.01], [10.92, 0.02, 9.65], [3.23, 10.76, 1.69], [5.4, 1.59, 6.52], [5.4, 3.84, 9.6], [9.19, 1.85, 2.77], [1.34, 7.59, 2.22], [7.36, 0.44, 5.5], [12.21, 3.82, 10.57], [2.41, 10.25, 8.32], [0.97, 0.12, 4.71], [7.12, 9.01, 8.67], [6.55, 12.11, 3.45], [4.1, 9.47, 6.92], [3.08, 5.84, 4.75], [0.78, 4.72, 7.54], [6.13, 10.68, 7.42], [7.74, 0.97, 9.28], [11.6, 8.91, 11.89], [7.15, 3.03, 2.64], [10.84, 10.02, 2.89], [4.66, 0.58, 4.46], [6.03, 5.95, 6.69], [1.95, 7.89, 4.45], [0.58, 6.95, 10.12], [2.72, 6.56, 11.03], [10.21, 11.23, 4.75], [11.07, 5.07, 3.92], [8.32, 10.14, 5.48], [12.2, 3.72, 5.68], [6.76, 6.33, 12.16], [6.79, 2.39, 10.86], [5.3, 6.52, 4.58], [0.17, 12.44, 2.6], [4.25, 7.22, 7.61], [9.31, 8.38, 6.53], [1.6, 2.37, 5.18], [7.69, 6.79, 8.08], [10.8, 2.05, 6.63], [4.59, 7.24, 9.87], [12.26, 4.18, 0.48], [11.93, 0.16, 7.58], [2.95, 11.63, 3.89], [10.66, 8.93, 8.35], [3.2, 7.04, 0.85], [4.96, 5.45, 0.97], [10.55, 3.64, 2.02], [8.9, 11.76, 10.45], [8.75, 5.2, 4.38], [11.59, 5.5, 9.01], [4.92, 3.86, 7.26], [5.62, 0.77, 12.09], [11.26, 1.81, 11.08]]}}, "density": {"method": "It's an input.", "g_per_cm3": 2.2}, "pressure": {"method": "The static pressure at that density, in r²SCAN+rVV10 by our DFT code.", "known_error": "It was within 1.5 GPa of VASP's in 19 films. It depends on the quench, and isn't a prediction of a deposited film's stress.", "gpa": 2.9}, "thermal_conductivity": {"method": "Calculated by the harmonic theory of Allen and Feldman, in r²SCAN+rVV10 without spin, by our plane-wave PAW DFT code. That relaxed the cell's atoms again at its volume, to 0.003 eV/Å, and found its force constants by perturbation theory, at 500 eV and the k-point (¼, ¼, ¼). They were interpolated to 4×4×4 wavevectors. The long-ranged forces of the Born charges are left out in this cell, where the filled and empty levels at that k-point, which may be a defect's, lie within 0.5 eV, and the levels there are smeared by 0.05 eV. A mode's diffusivity sums its couplings to the others by the heat flux, and we gave that sum's delta function a Gaussian's standard deviation of 1.1 meV, which is four spacings of the lower half of the modes. The modes have Bose–Einstein statistics, and the structure is frozen at every temperature. Anharmonicity, the long free paths of sound waves, any electrons' heat and a film's interfaces are left out.", "known_error": "It failed its check, and can read far too low. For 17 films of silicon nitride, silicon and carbon at room temperature, it gave a median 0.7 of the measured value, and 0.4 to 1.0 for eight in ten. It told them apart no better than one constant does. Hydrogenated silicon came out at a third of the measured value, and a bulk diamond-like carbon at under a tenth. Three carbon films read 0.8 to 1.5 at room temperature, and 0.4 to 0.9 at 100 K.", "at_300_k_w_per_m_k": 0.574, "along_x_y_and_z_at_300_k_w_per_m_k": [0.529, 0.604, 0.589], "by_temperature_w_per_m_k": {"100 K": 0.357, "150 K": 0.458, "200 K": 0.516, "250 K": 0.552, "300 K": 0.574, "400 K": 0.6, "500 K": 0.613, "600 K": 0.62}}, "run_times": ["r²SCAN+rVV10 relaxation, perturbation theory and Allen–Feldman sums in our DFT code (121 atoms): 1,699 s on 16 vCPUs (AMD EPYC)."]}